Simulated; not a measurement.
{"formula": "C24H26N4O6S2", "space_group": "P-1", "property": "Bader charges", "method": {"name": "r²SCAN+rVV10, with Bader's analysis of the density", "program": "our DFT code", "known_error": "In our tests on over 100 crystals, our DFT code's and VASP's mean charges of an element differed by 0.01 e in the median, and by about 0.3 e at most, in perchlorates, where our DFT code's match a calculation with all the electrons."}, "notes": ["Sites are numbered by element in the order of the structure's list, and are given only where an element's atoms differ by 0.05 e or more.", "A Bader charge is not an oxidation state: in a salt it's usually smaller, and in an alloy it also counts how the atoms share the space.", "Our own script averages the atoms' charges, and gives any maximum of the density on a bond between two like atoms of a non-metal or metalloid to those atoms.", "The remaining notes are on the crystal's structure and ground state.", "In a crystal of molecules, the gap in r²SCAN+rVV10 was typically 35 to 45% narrower than by G₀W₀ in our tests."], "structure": {"cell": {"a": 6.658, "b": 7.345, "c": 12.322, "alpha": 96.37, "beta": 103.19, "gamma": 98.48}, "sites": [["C", "2i", 0.013, 0.4194, 0.028], ["C", "2i", 0.0954, 0.106, 0.132], ["C", "2i", 0.0896, 0.8216, 0.8668], ["C", "2i", 0.1285, 0.6682, 0.9172], ["C", "2i", 0.1642, 0.1642, 0.4551], ["C", "2i", 0.2115, 0.4684, 0.3804], ["C", "2i", 0.2313, 0.1978, 0.0759], ["C", "2i", 0.284, 0.3044, 0.403], ["C", "2i", 0.3165, 0.5966, 0.3286], ["C", "2i", 0.4271, 0.6014, 0.6798], ["C", "2i", 0.4676, 0.2728, 0.3733], ["C", "2i", 0.4965, 0.5608, 0.2976], ["H", "2i", 0.0352, 0.8844, 0.2144], ["H", "2i", 0.0248, 0.0855, 0.3929], ["H", "2i", 0.0708, 0.498, 0.4039], ["H", "2i", 0.1107, 0.2307, 0.5244], ["H", "2i", 0.2008, 0.8892, 0.8251], ["H", "2i", 0.2863, 0.9253, 0.1905], ["H", "2i", 0.2591, 0.7243, 0.3141], ["H", "2i", 0.27, 0.6146, 0.9139], ["H", "2i", 0.2593, 0.0641, 0.4878], ["H", "2i", 0.2913, 0.3932, -0.0174], ["H", "2i", 0.2845, 0.6273, 0.7023], ["H", "2i", 0.3746, 0.1523, 0.0666], ["H", "2i", 0.4724, 0.8534, 0.6098], ["O", "2i", 0.1532, 0.2869, 0.7405], ["O", "2i", 0.4625, 0.3669, 0.8976], ["O", "2i", 0.4343, 0.1036, 0.7536], ["N", "2i", 0.139, 0.9553, 0.1781], ["N", "2i", 0.1854, 0.3441, 0.027], ["S", "2i", 0.3778, 0.2862, 0.7775]], "relaxed_in": "r²SCAN+rVV10", "starting_structure": "a measured one from the Crystallography Open Database"}, "values": {"mean_charges_e": {"C": 0.11, "H": 0.17, "O": -1.41, "N": -1.34, "S": 3.37}, "charges_of_unlike_sites_e": {"C1": 0.52, "C2": 0.61, "C3": -0.02, "C4": 0.02, "C5": -0.02, "C6": -0.03, "C7": 0.53, "C8": 0.0, "C9": -0.01, "C10": -0.03, "C11": -0.02, "C12": -0.2, "H1": 0.5, "H2": 0.03, "H3": 0.05, "H4": 0.05, "H5": 0.11, "H6": 0.5, "H7": 0.07, "H8": 0.11, "H9": 0.02, "H10": 0.55, "H11": 0.06, "H12": 0.11, "H13": 0.07}, "mean_basin_volumes_Å3": {"C": 10.2, "H": 5.7, "O": 17.3, "N": 13.9, "S": 5.2}}, "ground_state": {"method": "r²SCAN+rVV10", "program": "our DFT code", "energy_above_hull_meV_per_atom": 179, "magnetic_order": "none"}, "notes_on_the_results": {"notes": ["The remaining notes are on the crystal's structure and ground state.", "Its volume ends 7% smaller than in the measured structure from which it began. The calculation leaves out thermal and zero-point expansion."]}, "run_times": {"this_property": ["Our DFT code, r²SCAN+rVV10 single point with Bader charges (62 atoms, 80 k-points): 47 s on 16 vCPUs (AMD EPYC)."]}}